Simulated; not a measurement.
{"material": "amorphous SiO₂/largely crystalline HfO₂ with an oxide layer of 50% Ca and 50% Dy", "family": "dipole layers between amorphous silica and largely crystalline hafnia", "design": {"dopant": "Ca", "codopant": "Dy", "share": 50}, "added_cations_1e14_per_cm2": {"Ca": 3.63, "Dy": 3.63}, "method": "Learned potentials made this structure. NEP89 quenched the two films, and PET-MAD relaxed them, and then, with every mass set to 25 u, melted the middle of the stack at 5000 K, held it at 3200 K for 4.5 ps, cooled it to 1400 K in 9 ps and then to 100 K, and relaxed it. r²SCAN in our DFT code at 500 eV (PAW, Γ point, dipole correction) then relaxed it for up to 12 steps, towards 0.12 eV/Å. Atoms tagged 0 stayed where the potentials put them, and those tagged 2 moved as one body. The undoped stacks' and crystalline oxides' values were calculated beforehand in our DFT code, with the same PAW files. A threshold shift is the vacuum step of a blank, which is the same stack with a layer of HfO₂, less this stack's. The learned potential is poor for open 4f shells, so it melted Y in place of Dy, and only the DFT relaxation tells the two apart. There Dy is trivalent, with its 4f electrons held in the core, so their levels are left out of the gap.", "check_against_measurements": "This method missed its check: for six elements, differences between mean shifts were 0.32 V off, where 0.25 was allowed and predicting no change gives 0.44. That supports a large change's direction, and not its size. The other quantities are unchecked. No measured shift was compared for Ca. Measured with Dy alone, in other stacks: about −0.25 V from a 1 nm cap, of which an unknown share reached the interface (Van Elshocht et al., Journal of Vacuum Science and Technology B 27, 209, 2009).", "limits": "There is no silicon channel, gate metal or fixed charge, and the layer was put at the interface by hand. The potentials have no explicit long-range electrostatics. PET-MAD's energies favour large dipoles more than r²SCAN's do, so it probably exaggerates differences between layers. The slab's free faces can set its gap. The melt's height is fixed by an assumed volume for each oxide, which the added thickness mostly repeats.", "note": "This is one small glass. Its step scatters from glass to glass by 0.6 to 1.2 V, depending on the layer, so only the mean of many is a prediction. A state's shares are as our DFT code divides it among the atoms, and another division would give other shares.", "caution": "Some of these results are doubtful; see the notes after them.", "zero_of_the_shifts": "The blank only adds HfO₂ to HfO₂, which should shift nothing, yet its vacuum step lies 0.26 ± 0.05 V from that of the stack with no layer, for an unknown cause. So the zero of these shifts is unsure by about that much, and those from the blank were mostly more negative than the measured ones.", "threshold_shift_of_all_cells_V": {"mean": -0.68, "standard_error": 0.082, "cells": 128, "mean_from_the_stack_with_no_layer": -0.415}, "r2SCAN": {"vacuum_step_hafnia_less_silica_eV": -1.925, "slab_gap_eV": 3.628, "highest_filled_state_shares": {"Si": 0.04, "O": 0.95, "Hf": 0.0, "Dy": 0.0, "Ca": 0.01}, "lowest_empty_state_shares": {"Si": 0.0, "O": 0.4, "Hf": 0.6, "Dy": 0.0, "Ca": 0.0}, "threshold_shift_V": 0.417, "largest_force_left_eV_per_angstrom": 0.095, "dopants": {"Ca": {"effective_coordination_number": 5.71, "oxygen_bond_angstrom": 2.372, "share_of_its_oxygens_on_Si": 0.65, "share_of_its_oxygens_on_Hf": 0.65}, "Dy": {"effective_coordination_number": 5.01, "oxygen_bond_angstrom": 2.234, "share_of_its_oxygens_on_Si": 0.58, "share_of_its_oxygens_on_Hf": 0.47}}, "Si_O_Si_bridges": 39, "oxygens_on_one_Si": 18, "O_O_bonds": 0}, "structure_from_the_learned_potentials": {"cell_angstrom": [10.5, 10.5, 29.0], "elements": "Si O O O O O O Si O Si O O Si O Si Si O O O O O O O Si O Si Si Si O Si O O Si O Si O O O Si Si O O O O O O Si Si O O O O O O Si Si O O O O O Si Si O O O O Si O Si O Si O Hf Hf O Hf Hf Hf O O Hf Hf O O Hf Hf O Hf O O O O O O O Hf O Hf Hf O O O Hf O O O O O O Hf O O Hf O O O Hf O O O Hf O O O Hf O Hf O O O O O O O Hf Hf O Hf Hf O O O O Dy O O O Dy O O Ca Ca Ca Ca O O O O Dy Dy O", "tags": "000101010101000101100110101010011100000101101001111000110010110010111110122221212221221211212122211112212211221111111222222112211121212112212111111111111111111111", "positions_angstrom": [[4.192, 7.309, 6.343], [10.113, 2.678, 7.019], [5.676, 0.878, 5.221], [3.435, 4.855, 12.311], [7.445, 2.252, 6.727], [6.422, 9.502, 12.401], [2.158, 2.069, 6.498], [7.196, 10.077, 13.71], [2.629, 6.923, 6.116], [1.776, 8.97, 15.054], [1.363, 6.406, 8.444], [2.313, 6.686, 10.861], [7.486, 5.762, 8.678], [6.693, 7.176, 8.565], [5.198, 10.013, 6.04], [8.136, 0.354, 9.806], [8.448, 8.192, 6.477], [7.855, 5.149, 10.135], [9.628, 4.97, 15.104], [10.499, 6.681, 6.076], [5.989, 3.708, 5.354], [3.438, 2.833, 10.696], [0.125, 7.967, 10.395], [3.377, 1.341, 7.294], [2.2, 4.368, 17.861], [1.363, 6.176, 6.816], [5.525, 9.986, 11.072], [5.959, 2.256, 6.104], [8.649, 9.456, 13.648], [1.162, 3.162, 7.18], [6.44, 9.789, 7.062], [9.321, 3.047, 10.945], [0.916, 6.642, 10.002], [9.238, 0.368, 11.053], [8.837, 1.728, 7.324], [5.156, 6.067, 5.984], [8.263, 9.516, 8.88], [6.666, 4.734, 7.724], [5.213, 7.354, 9.182], [10.136, 1.754, 11.449], [4.788, 8.552, 5.437], [5.218, 3.072, 12.903], [4.75, 6.116, 10.137], [4.737, 2.256, 7.204], [6.608, 0.487, 10.314], [1.644, 3.34, 8.735], [6.424, 5.077, 6.13], [5.496, 3.329, 14.498], [4.634, 4.608, 15.064], [2.711, 2.539, 13.256], [1.056, 1.605, 10.681], [8.926, 6.031, 7.994], [8.643, 1.626, 8.932], [3.774, 10.405, 6.71], [3.713, 3.218, 12.255], [9.167, 4.657, 10.996], [4.245, 7.67, 7.941], [7.83, 5.786, 5.629], [5.295, 8.682, 10.113], [1.404, 4.589, 6.493], [10.339, 1.714, 13.027], [9.13, 5.9, 13.84], [8.938, 6.659, 6.484], [8.978, 0.225, 6.712], [4.195, 10.492, 11.749], [2.813, 1.052, 8.791], [0.031, 5.337, 10.484], [2.251, 2.217, 9.778], [2.418, 7.875, 14.088], [3.744, 6.228, 11.432], [7.236, 1.15, 14.115], [8.029, 9.513, 7.27], [2.451, 9.862, 18.084], [9.513, 1.521, 23.352], [4.265, 9.355, 22.251], [0.767, 7.916, 23.775], [6.014, 1.52, 23.352], [0.617, 4.401, 16.446], [9.513, 6.771, 23.351], [4.048, 1.715, 19.471], [2.515, 8.238, 21.958], [7.763, 9.358, 22.254], [2.515, 6.767, 23.348], [4.258, 4.753, 19.883], [0.761, 5.475, 23.718], [0.764, 4.104, 22.249], [9.515, 5.337, 19.635], [7.759, 5.477, 23.724], [6.462, 0.87, 16.144], [5.0, 2.095, 15.49], [7.765, 2.67, 23.778], [6.008, 1.902, 17.959], [6.015, 2.99, 21.963], [0.692, 1.4, 19.371], [7.766, 7.919, 23.779], [4.264, 7.916, 23.777], [7.763, 4.107, 22.252], [5.706, 7.297, 18.685], [7.556, 8.32, 18.531], [5.843, 0.554, 19.592], [6.143, 9.88, 17.831], [2.514, 2.988, 21.957], [4.262, 2.666, 23.777], [2.486, 0.528, 19.688], [7.759, 0.228, 23.727], [9.502, 0.268, 21.767], [7.767, 6.628, 14.282], [0.331, 6.571, 18.804], [0.767, 2.666, 23.776], [2.51, 0.263, 21.766], [2.342, 5.475, 19.479], [2.735, 7.293, 18.716], [4.35, 9.706, 20.064], [3.41, 6.127, 14.432], [8.186, 1.778, 16.586], [2.935, 10.072, 15.357], [7.995, 6.743, 19.706], [0.765, 9.354, 22.25], [9.513, 8.242, 21.963], [6.01, 0.267, 21.767], [0.761, 0.225, 23.719], [4.264, 4.105, 22.25], [2.511, 5.513, 21.765], [6.348, 4.588, 17.841], [6.967, 3.841, 14.905], [6.014, 6.768, 23.351], [6.008, 5.516, 21.765], [6.142, 5.599, 19.613], [8.013, 1.586, 19.509], [0.787, 9.437, 20.163], [4.265, 0.225, 23.722], [0.566, 2.609, 15.803], [6.015, 8.241, 21.963], [1.858, 5.34, 15.264], [9.502, 5.517, 21.766], [7.764, 3.015, 18.134], [9.573, 0.317, 19.676], [9.514, 2.992, 21.963], [2.514, 1.518, 23.35], [0.973, 8.434, 18.365], [4.264, 5.474, 23.721], [4.519, 7.157, 15.806], [7.72, 4.216, 20.071], [0.741, 4.407, 20.213], [4.215, 8.508, 17.614], [0.693, 9.782, 14.153], [4.344, 7.056, 12.671], [9.442, 4.226, 17.916], [6.516, 5.935, 15.854], [7.639, 9.646, 20.15], [0.977, 8.327, 16.326], [4.256, 3.289, 17.688], [4.346, 9.162, 13.61], [9.259, 8.277, 15.418], [8.879, 2.737, 14.506], [8.908, 4.892, 12.579], [10.162, 7.096, 13.51], [6.303, 9.595, 15.038], [9.49, 9.329, 18.22], [10.252, 8.882, 12.298], [1.574, 1.334, 14.439], [7.872, 7.382, 16.871]]}, "structure_after_r2SCAN": {"cell_angstrom": [10.5, 10.5, 29.0], "elements": "Si O O O O O O Si O Si O O Si O Si Si O O O O O O O Si O Si Si Si O Si O O Si O Si O O O Si Si O O O O O O Si Si O O O O O O Si Si O O O O O Si Si O O O O Si O Si O Si O Hf Hf O Hf Hf Hf O O Hf Hf O O Hf Hf O Hf O O O O O O O Hf O Hf Hf O O O Hf O O O O O O Hf O O Hf O O O Hf O O O Hf O O O Hf O Hf O O O O O O O Hf Hf O Hf Hf O O O O Dy O O O Dy O O Ca Ca Ca Ca O O O O Dy Dy O", "tags": "000101010101000101100110101010011100000101101001111000110010110010111110122221212221221211212122211112212211221111111222222112211121212112212111111111111111111111", "positions_angstrom": [[4.192, 7.309, 6.343], [10.113, 2.678, 7.019], [5.676, 0.878, 5.221], [3.263, 4.897, 12.228], [7.445, 2.252, 6.727], [6.376, 9.517, 12.336], [2.158, 2.069, 6.498], [7.133, 10.141, 13.624], [2.629, 6.923, 6.116], [1.667, 8.975, 14.881], [1.363, 6.406, 8.444], [2.271, 6.803, 10.823], [7.486, 5.762, 8.678], [6.693, 7.176, 8.565], [5.198, 10.013, 6.04], [8.104, 0.361, 9.784], [8.448, 8.192, 6.477], [7.838, 5.164, 10.138], [9.378, 5.118, 15.059], [10.499, 6.681, 6.076], [5.989, 3.708, 5.354], [3.406, 2.848, 10.648], [0.042, 7.999, 10.319], [3.377, 1.341, 7.294], [1.98, 4.507, 17.694], [1.363, 6.176, 6.816], [5.479, 10.011, 11.014], [5.959, 2.256, 6.104], [8.61, 9.581, 13.591], [1.162, 3.162, 7.18], [6.44, 9.789, 7.062], [9.341, 3.071, 10.872], [0.872, 6.688, 9.972], [9.195, 0.391, 11.047], [8.837, 1.728, 7.324], [5.156, 6.067, 5.984], [8.263, 9.516, 8.88], [6.666, 4.734, 7.724], [5.213, 7.354, 9.182], [10.112, 1.773, 11.415], [4.788, 8.552, 5.437], [5.122, 3.189, 12.809], [4.711, 6.11, 10.109], [4.737, 2.256, 7.204], [6.571, 0.506, 10.265], [1.644, 3.34, 8.735], [6.424, 5.077, 6.13], [5.304, 3.38, 14.422], [4.398, 4.626, 14.998], [2.625, 2.582, 13.199], [1.032, 1.569, 10.663], [8.926, 6.031, 7.994], [8.643, 1.626, 8.932], [3.774, 10.405, 6.71], [3.611, 3.272, 12.188], [9.156, 4.67, 10.969], [4.245, 7.67, 7.941], [7.83, 5.786, 5.629], [5.272, 8.683, 10.098], [1.404, 4.589, 6.493], [10.282, 1.793, 12.999], [8.92, 5.969, 13.731], [8.938, 6.659, 6.484], [8.978, 0.225, 6.712], [4.146, 10.51, 11.684], [2.813, 1.052, 8.791], [0.019, 5.38, 10.506], [2.221, 2.201, 9.76], [2.224, 7.89, 13.85], [3.678, 6.262, 11.365], [7.091, 1.227, 13.992], [8.029, 9.513, 7.27], [2.135, 10.025, 17.872], [9.225, 1.68, 23.125], [3.977, 9.513, 22.024], [0.478, 8.074, 23.549], [5.726, 1.678, 23.126], [0.381, 4.508, 16.333], [9.225, 6.929, 23.124], [3.762, 1.859, 19.242], [2.227, 8.397, 21.732], [7.475, 9.516, 22.028], [2.227, 6.926, 23.121], [3.983, 4.912, 19.684], [0.473, 5.634, 23.491], [0.476, 4.263, 22.023], [9.235, 5.498, 19.415], [7.471, 5.636, 23.498], [6.293, 0.957, 16.0], [4.772, 2.096, 15.309], [7.477, 2.828, 23.551], [5.759, 2.042, 17.759], [5.726, 3.149, 21.736], [0.388, 1.554, 19.177], [7.477, 8.078, 23.552], [3.976, 8.075, 23.55], [7.475, 4.266, 22.026], [5.419, 7.437, 18.432], [7.261, 8.44, 18.314], [5.552, 0.696, 19.379], [5.865, 10.012, 17.634], [2.226, 3.146, 21.731], [3.974, 2.825, 23.55], [2.188, 0.69, 19.466], [7.471, 0.387, 23.5], [9.214, 0.427, 21.54], [7.517, 6.666, 14.076], [0.059, 6.691, 18.535], [0.479, 2.825, 23.549], [2.222, 0.422, 21.539], [2.072, 5.643, 19.28], [2.464, 7.46, 18.519], [4.056, 9.861, 19.846], [3.192, 6.143, 14.286], [8.01, 1.841, 16.494], [2.91, 9.94, 15.319], [7.7, 6.896, 19.52], [0.477, 9.513, 22.023], [9.225, 8.401, 21.736], [5.721, 0.426, 21.54], [0.473, 0.384, 23.493], [3.976, 4.264, 22.023], [2.223, 5.672, 21.538], [6.086, 4.724, 17.663], [6.76, 3.878, 14.895], [5.726, 6.926, 23.125], [5.72, 5.675, 21.538], [5.865, 5.761, 19.396], [7.717, 1.72, 19.354], [0.483, 9.576, 19.942], [3.977, 0.384, 23.496], [0.365, 2.712, 15.696], [5.727, 8.399, 21.736], [1.615, 5.419, 15.118], [9.214, 5.676, 21.539], [7.5, 3.149, 17.97], [9.28, 0.448, 19.436], [9.226, 3.15, 21.736], [2.226, 1.677, 23.123], [0.701, 8.568, 18.153], [3.976, 5.633, 23.494], [4.298, 7.231, 15.612], [7.445, 4.363, 19.86], [0.459, 4.582, 19.997], [3.908, 8.68, 17.338], [0.688, 9.904, 13.991], [4.302, 7.044, 12.619], [9.183, 4.332, 17.747], [6.282, 6.034, 15.699], [7.371, 9.768, 19.925], [0.796, 8.365, 16.122], [4.021, 3.459, 17.483], [4.298, 9.128, 13.518], [9.065, 8.31, 15.324], [8.724, 2.828, 14.386], [8.83, 4.85, 12.552], [9.948, 7.163, 13.391], [6.263, 9.632, 14.954], [9.213, 9.46, 17.959], [10.202, 8.937, 12.214], [1.474, 1.424, 14.415], [7.668, 7.403, 16.731]]}, "notes_on_the_results": {"known_limit": "Where our DFT code holds a lanthanide's 4f shell in the core, it uses pslibrary's PAW files with an added f projector. That projector was set by agreement with VASP, so a repeat in VASP isn't wholly independent. "}, "run_times": ["melt and quench of 2 cells with the learned potential PET-MAD, 64 runs (162 atoms): 2,986 to 5,353 s each on 4 vCPUs (AMD EPYC, Intel Xeon).", "r²SCAN relaxation in our DFT code, 128 runs (162 atoms): 137 to 1,012 s each on 16 vCPUs (AMD EPYC, Intel Xeon).", "HSE06 single point in our DFT code, 4 runs (162 atoms): 480 to 729 s each on 16 vCPUs (AMD EPYC)."]}